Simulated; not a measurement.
{"formula": "K4ZnPu3O12", "space_group": "Im-3m", "property": "Bader charges", "method": {"name": "r²SCAN+U (U = 1 eV on Pu), with Bader's analysis of the density", "program": "our DFT code", "known_error": "In our tests on over 100 crystals, our DFT code's and VASP's mean charges of an element differed by 0.01 e in the median, and by about 0.3 e at most, in perchlorates, where our DFT code's match a calculation with all the electrons."}, "notes": ["Sites are numbered by element in the order of the structure's list, and are given only where an element's atoms differ by 0.05 e or more.", "A Bader charge is not an oxidation state: in a salt it's usually smaller, and in an alloy it also counts how the atoms share the space.", "Our own script averages the atoms' charges, and gives any maximum of the density on a bond between two like atoms of a non-metal or metalloid to those atoms.", "The values leave out spin–orbit coupling.", "The remaining notes are on the crystal's structure and ground state.", "With spin–orbit coupling a gap in r²SCAN+U is usually too narrow, so it needn't be nearer the real one than the gap without.", "r²SCAN+U can choose the wrong magnetic order, or give one to a crystal that really has none."], "caution": "The crystal's structure or ground state is in some doubt; see the notes after the results.", "structure": {"cell": {"a": 8.37}, "sites": [["K", "8c", 0.25, 0.25, 0.25], ["Zn", "2a", 0, 0, 0], ["Pu", "6b", 0, 0.5, 0.5], ["O", "12d", 0.25, 0, 0.5], ["O", "12e", 0.2658, 0, 0]], "relaxed_in": "r²SCAN+U (U = 1 eV on Pu)", "starting_structure": "a calculated one from the Alexandria database"}, "values": {"mean_charges_e": {"K": 0.86, "Zn": 1.41, "Pu": 2.68, "O": -1.07}, "charges_of_unlike_sites_e": {"O1": -1.11, "O2": -1.04}, "mean_basin_volumes_Å3": {"K": 17.6, "Zn": 10.3, "Pu": 13.5, "O": 14.3}}, "ground_state": {"method": "r²SCAN+U", "program": "our DFT code", "energy_above_hull_meV_per_atom": 71, "magnetic_order": "antiferromagnetic"}, "notes_on_the_results": {"notes": ["The remaining notes are on the crystal's structure and ground state.", "The ground state's moments on plutonium are the spins alone, without the orbital moments that spin–orbit coupling brings. The real moments on plutonium, and their order, may be quite different, or they may vanish.", "An order of the f orbitals strains the crystal by up to 0.3% and shifts atoms by up to 0.06 Å, which is averaged out in the structure that is given.", "The ground state's band edges weren't searched for again with spin–orbit coupling, so its gap with that may be too wide."]}, "run_times": {"this_property": ["Our DFT code, r²SCAN+U single point with Bader charges (40 atoms, 80 k-points, spin-polarised): 3.7 min on 16 vCPUs (Intel Xeon)."]}}